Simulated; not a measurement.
{"formula": "Sr2CuAl7", "space_group": "P-4m2", "property": "relaxed structure and formation energy", "method": {"name": "r²SCAN", "program": "dft", "known_error": "On alloys and other crystals with few anions or none in our tests, it missed measured formation enthalpies by 0.05 eV per atom and volumes by 1.5% on average. Its competing phases and elements may have used any of our builds. Put on one zero, their energies agreed within 0.13 meV per atom in nine of ten, but about one magnetic run in fifty ended in another state."}, "notes": ["A learned potential took the relaxation's first steps, and DFT finished it. No distortion of lower symmetry was looked for, except any that an order of spins or orbitals brings, so the crystal may be unstable against one.", "The hull is built from a list of measured and predicted phases of these elements, in the same method. Most of those were relaxed by a learned potential and then loosely by DFT, which in a few left the potential's cell as it was.", "In our tests the cohesive energies of 22 transition metals missed by 0.4 eV per atom on average, and a compound carries its elements' errors in proportion.", "The states at the Fermi level are averaged over about 0.1 eV.", "A label such as Al1 counts that element's sites, in the structure's order.", "The formation energy is relative to fcc Sr (ferromagnetic in r²SCAN, unlike the real metal; the moments lower that metal by about 8 meV per Sr atom), fcc Cu and fcc Al.", "Our list of phases has no other structure of this formula, so none was compared."], "values": {"formation_energy_eV_per_atom": -0.251, "energy_above_hull_meV_per_atom": 43, "cohesive_energy_eV_per_atom": 3.51, "band_gap_eV": 0.0, "states_at_fermi_level_per_eV_per_atom": 0.26, "unenhanced_sommerfeld_coefficient_mJ_per_K2_per_mol_of_atoms": 0.62, "density_g_per_cm3": 3.33, "volume_Å3_per_atom": 21.34, "magnetic_order": "none", "dimensions_of_bonding": 3, "is_polar": false, "nearest_neighbours_Å": {"Al–Al": 2.59, "Cu–Al": 2.59, "Sr–Al": 3.34}, "neighbours": {"Sr": "14 Al at 3.34 to 3.63 Å and 2 Cu at 3.51 Å", "Cu": "8 Al (4 at 2.59 and 4 at 3.07 Å) and 4 Sr at 3.51 Å [distorted cuboctahedron]", "Al1": "4 Al at 2.59 Å, 4 Cu at 3.07 Å and 4 Sr at 3.51 Å [distorted cuboctahedron]", "Al2 and Al3": "8 Al (4 at 2.69 and 4 at 3.07 Å) and 4 Sr at 3.63 Å [distorted cuboctahedron]", "Al4": "5 Al (1 at 2.66 and 4 at 2.69 Å) and 4 Sr at 3.34 Å", "Al5": "2 Cu at 2.59 Å, 3 Al (2 at 2.59 and 1 at 2.66 Å) and 4 Sr at 3.35 Å"}, "lowest_mixture_of_other_formulas": [{"formula": "SrCu2Al5", "space_group": "Immm", "share_of_atoms": 0.4, "formation_energy_eV_per_atom": -0.324, "structure_is_from": "Alexandria"}, {"formula": "SrAl4", "space_group": "I4/mmm", "share_of_atoms": 0.375, "formation_energy_eV_per_atom": -0.26, "structure_is_from": "the Materials Project"}, {"formula": "SrAl2", "space_group": "Imma", "share_of_atoms": 0.225, "formation_energy_eV_per_atom": -0.3, "structure_is_from": "the Materials Project"}], "energy_above_that_mixture_meV_per_atom": 43}, "structure": {"cell": {"a": 4.338, "c": 11.341}, "sites": [["Sr", "2g", 0, 0.5, 0.2431], ["Cu", "1a", 0, 0, 0], ["Al", "1b", 0.5, 0.5, 0], ["Al", "1c", 0.5, 0.5, 0.5], ["Al", "1d", 0, 0, 0.5], ["Al", "2g", 0, 0.5, 0.6404], ["Al", "2g", 0, 0.5, 0.8747]], "relaxed_in": "r²SCAN", "before_relaxation": {"source": "a calculated one from the Alexandria database", "space_group": "P-4m2", "cell": {"a": 4.356, "c": 11.348}, "sites": [["Sr", "2g", 0, 0.5, 0.245], ["Cu", "1a", 0, 0, 0], ["Al", "1b", 0.5, 0.5, 0], ["Al", "1c", 0.5, 0.5, 0.5], ["Al", "1d", 0, 0, 0.5], ["Al", "2g", 0, 0.5, 0.6404], ["Al", "2g", 0, 0.5, 0.8735]]}}, "notes_on_the_results": {"notes": ["The relaxed crystal is itself among the listed phases, one from Alexandria.", "No moments survive from a start with parallel spins.", "Its electrons could fill whole bands, but these overlap the next by at least 1.66 eV."]}, "run_times": {"relaxation_and_ground_state": ["The learned potential PET-MAD, first guess at the structure, which DFT may not use (10 atoms): 12 s on 4 vCPUs (Intel Xeon).", "r²SCAN single point, 4 runs (10 atoms): from 6 s (144 k-points, light settings) to 21 s (144 k-points, spin-polarised, light settings) on 4 vCPUs, summing to 56 s.", "r²SCAN relaxation (10 atoms, 196 k-points, 7 steps): 24 s on 4 vCPUs (AMD EPYC).", "r²SCAN single point with band energies (10 atoms, 200 k-points, bands at 121 k-points): 11 s on 16 vCPUs (AMD EPYC).", "Together these used 9.1 vCPU-minutes."]}}